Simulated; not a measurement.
{"material": "amorphous Y₀.₆Nb₀.₄O₁.₉ on GaAs", "family": "amorphous insulators on silicon, germanium and other cubic channels", "design": {"channel": "GaAs", "host": "Y", "guest": "Nb", "share": 0.4, "nitrogen": 0}, "what": "one cell of amorphous Y₀.₆Nb₀.₄O₁.₉", "formula": "Nb14Y20O65", "method": "Quenched from the melt with the learned potential PET-MAD, which also gave the vibrations, and relaxed with its cell in r²SCAN (our DFT code). The gap with vibrations is from one snapshot, so its difference from the gap at rest is noisy. A gap is at Γ. It passes over one filled level for every 20 anions, and up to as many empty ones that are spread over fewer than ten atoms. The optical permittivity is from r²SCAN in VASP.", "check_against_measurements": {"summary": "This method failed its check, against internal photoemission from one group on 12 channels and photoemission from seven groups on silicon. Between channels, a change in the insulator's conduction edge over the channel's valence edge was 0.68 eV off (root mean square), where 0.5 was allowed and predicting no change gives 0.70. A change of insulator was 0.69 eV off for electrons, against 0.64, and 0.87 for holes, against 0.92. Without silica, both were about twice as far off as predicting no change. Against internal photoemission, the conduction edges of insulators other than silica lay 0.5 eV too low on silicon, on average, and 0.5 eV too high on germanium. Barriers for holes were 0.7 eV too high on average, and Al₂O₃'s and HfO₂'s on silicon 0.9 to 2.3 eV too high. Nine of the alloy channels weren't compared, SiGe among them. The channel's gap, which the barrier for electrons subtracts, is unchecked, as are the density, the permittivity and the bonds.", "properties": {}}, "caveats": ["By our own rule, a cell is partly crystallised if its cations' strongest Bragg peak is over half a perfect crystal's. Glassy ones have 0.15 to 0.4 of it, and some lie between.", "The hybrid's gaps of these glasses can miss those of real films by about 2 eV either way. Silica's is 9.9 eV against a measured 8.9 (Afanas'ev and Stesmans, 2000)."], "quench_ps": 13.8, "partly_crystallised": false, "density_g_cm3": 4.46, "optical_permittivity_zz": 3.686, "gap_ev": {"r2scan": 4.208, "hse06": 5.293, "dielectric_dependent_pbe0": 6.266, "dielectric_dependent_pbe0_with_vibrations": 5.903}, "cations": {"Nb": {"anions_around": 5.071, "median_bond_angstrom": 1.913}, "Y": {"anions_around": 6.6, "median_bond_angstrom": 2.296}}, "largest_force_left_ev_angstrom": 0.047, "structure_from_learned_potential": {"lattice_angstrom": [[11.568, 0.0, 0.0], [0.0, 11.568, 0.0], [0.0, 0.0, 11.568]], "sites_fractional": [["Nb", 0.7048, 0.5759, 0.9829], ["Nb", 0.3878, 0.7815, 0.3545], ["Nb", 0.4602, 0.2363, 0.5899], ["Y", 0.0731, 0.8974, 0.8035], ["Y", 0.1201, 0.9233, 0.2793], ["O", 0.0779, 0.9614, 0.4819], ["O", 0.784, 0.5812, 0.4289], ["Nb", 0.1967, 0.2532, 0.2287], ["O", 0.8686, 0.1083, 0.472], ["O", 0.5768, 0.9714, 0.8518], ["O", 0.0584, 0.0742, 0.9053], ["O", 0.2122, 0.2428, 0.0225], ["O", 0.3644, 0.3605, 0.5414], ["Nb", 0.4863, 0.3322, 0.2541], ["O", 0.4271, 0.8041, 0.9804], ["O", 0.9938, 0.4591, 0.562], ["O", 0.7939, 0.1813, 0.2339], ["O", 0.3171, 0.732, 0.5013], ["Y", 0.2218, 0.0513, 0.0172], ["O", 0.6531, 0.0132, 0.3418], ["O", 0.8339, 0.3282, 0.4343], ["O", 0.7406, 0.7497, 0.0085], ["Nb", 0.8415, 0.4571, 0.5251], ["O", 0.5897, 0.5999, 0.1012], ["Y", 0.8128, 0.9901, 0.2132], ["O", 0.049, 0.3071, 0.1827], ["Y", 0.4861, 0.4994, 0.8178], ["Y", 0.8878, 0.7024, 0.3048], ["O", 0.5145, 0.1549, 0.1687], ["O", 0.2527, 0.102, 0.2128], ["O", 0.3176, 0.353, 0.2265], ["O", 0.2961, 0.6948, 0.2478], ["O", 0.8639, 0.8708, 0.389], ["O", 0.0856, 0.4394, 0.9253], ["O", 0.6456, 0.9701, 0.091], ["Y", 0.2397, 0.7246, 0.0332], ["Y", 0.6441, 0.5555, 0.2823], ["O", 0.4687, 0.8662, 0.2349], ["O", 0.8846, 0.8614, 0.8649], ["O", 0.4069, 0.8396, 0.711], ["Y", 0.3885, 0.5454, 0.4861], ["O", 0.9903, 0.539, 0.2706], ["O", 0.1802, 0.8104, 0.6724], ["O", 0.4743, 0.9096, 0.4657], ["Y", 0.1679, 0.3811, 0.5634], ["Nb", 0.144, 0.597, 0.2852], ["Y", 0.6894, 0.1895, 0.4083], ["O", 0.1926, 0.8895, 0.1073], ["Y", 0.2962, 0.9268, 0.5621], ["O", 0.9251, 0.814, 0.1445], ["O", 0.0786, 0.7383, 0.3332], ["Nb", 0.9125, 0.1437, 0.9325], ["O", 0.5179, 0.6845, 0.3935], ["O", 0.7039, 0.7466, 0.2628], ["O", 0.6241, 0.1986, 0.5935], ["O", 0.1464, 0.2533, 0.3855], ["O", 0.6455, 0.1973, 0.9561], ["Y", 0.9824, 0.4616, 0.0807], ["Y", 0.5833, 0.7888, 0.1055], ["O", 0.9455, 0.9687, 0.68], ["O", 0.6766, 0.4262, 0.9106], ["O", 0.2181, 0.5515, 0.6322], ["O", 0.1501, 0.5756, 0.1206], ["O", 0.6499, 0.3464, 0.2956], ["O", 0.5008, 0.3191, 0.7328], ["Nb", 0.4211, 0.9059, 0.8566], ["Y", 0.687, 0.2859, 0.7692], ["Y", 0.7191, 0.3106, 0.1078], ["O", 0.0704, 0.7615, 0.9427], ["O", 0.9912, 0.0514, 0.2512], ["O", 0.2579, 0.9438, 0.8585], ["O", 0.8906, 0.2895, 0.9989], ["O", 0.2881, 0.9267, 0.3689], ["O", 0.8506, 0.0431, 0.0292], ["O", 0.487, 0.2113, 0.4028], ["O", 0.3701, 0.108, 0.6087], ["O", 0.6058, 0.6338, 0.8717], ["O", 0.477, 0.474, 0.3343], ["Y", 0.6521, 0.8477, 0.4329], ["Nb", 0.9101, 0.761, 0.9906], ["Nb", 0.9218, 0.9655, 0.5183], ["Y", 0.9557, 0.2159, 0.3294], ["O", 0.8145, 0.138, 0.7994], ["O", 0.7829, 0.486, 0.1343], ["O", 0.2135, 0.5058, 0.3989], ["O", 0.1913, 0.3056, 0.7396], ["O", 0.7544, 0.4229, 0.6538], ["O", 0.2873, 0.6648, 0.8505], ["Nb", 0.2096, 0.3504, 0.8943], ["Nb", 0.5578, 0.0855, 0.0256], ["O", 0.7513, 0.9028, 0.5856], ["Nb", 0.2873, 0.681, 0.6946], ["O", 0.4373, 0.5977, 0.6646], ["Y", 0.4492, 0.0377, 0.3179], ["Y", 0.7568, 0.9532, 0.7608], ["O", 0.531, 0.3714, 0.1115], ["O", 0.8859, 0.5975, 0.9663], ["O", 0.4083, 0.0552, 0.9691], ["O", 0.3404, 0.4376, 0.9114]]}, "structure_after_r2scan": {"lattice_angstrom": [[11.746, 0.122, -0.174], [0.122, 11.803, -0.002], [-0.174, -0.002, 11.066]], "sites_fractional": [["Nb", 0.7056, 0.5791, 0.9807], ["Nb", 0.3913, 0.7855, 0.3578], ["Nb", 0.4601, 0.2361, 0.5878], ["Y", 0.0756, 0.8959, 0.8094], ["Y", 0.1168, 0.9177, 0.2784], ["O", 0.0774, 0.9608, 0.4883], ["O", 0.7894, 0.5776, 0.4306], ["Nb", 0.1989, 0.2529, 0.2312], ["O", 0.8687, 0.108, 0.4696], ["O", 0.5757, 0.972, 0.8527], ["O", 0.0591, 0.076, 0.9107], ["O", 0.211, 0.2418, 0.0296], ["O", 0.3644, 0.36, 0.537], ["Nb", 0.4854, 0.3335, 0.2476], ["O", 0.4266, 0.8113, 0.9821], ["O", 0.999, 0.455, 0.5641], ["O", 0.7921, 0.1784, 0.2279], ["O", 0.3167, 0.7312, 0.5038], ["Y", 0.2274, 0.0539, 0.0164], ["O", 0.6503, 0.0145, 0.3467], ["O", 0.8369, 0.3259, 0.4294], ["O", 0.7418, 0.747, 0.0061], ["Nb", 0.8483, 0.4518, 0.5256], ["O", 0.5888, 0.6054, 0.0995], ["Y", 0.8142, 0.9925, 0.21], ["O", 0.0501, 0.3083, 0.1843], ["Y", 0.4792, 0.4949, 0.8294], ["Y", 0.886, 0.7032, 0.3098], ["O", 0.5155, 0.1564, 0.1689], ["O", 0.2596, 0.1049, 0.2192], ["O", 0.3171, 0.3494, 0.2361], ["O", 0.2897, 0.7008, 0.2484], ["O", 0.8643, 0.8731, 0.3894], ["O", 0.0773, 0.4292, 0.9205], ["O", 0.6473, 0.9706, 0.0933], ["Y", 0.2419, 0.7242, 0.0367], ["Y", 0.6438, 0.5563, 0.2858], ["O", 0.4652, 0.8699, 0.2324], ["O", 0.8841, 0.8491, 0.8559], ["O", 0.4046, 0.8349, 0.7097], ["Y", 0.3868, 0.5431, 0.4815], ["O", 0.9905, 0.546, 0.269], ["O", 0.1777, 0.8047, 0.6765], ["O", 0.4735, 0.9042, 0.47], ["Y", 0.1717, 0.3798, 0.5592], ["Nb", 0.1417, 0.6027, 0.284], ["Y", 0.6913, 0.1894, 0.4064], ["O", 0.1903, 0.8934, 0.0994], ["Y", 0.2882, 0.9278, 0.5696], ["O", 0.9234, 0.8124, 0.1441], ["O", 0.0752, 0.7404, 0.3379], ["Nb", 0.9151, 0.1465, 0.9324], ["O", 0.5159, 0.6836, 0.3923], ["O", 0.7019, 0.7465, 0.2696], ["O", 0.6241, 0.2, 0.5966], ["O", 0.1452, 0.251, 0.3932], ["O", 0.646, 0.1944, 0.9512], ["Y", 0.9776, 0.4593, 0.0801], ["Y", 0.5872, 0.7923, 0.1064], ["O", 0.9483, 0.9777, 0.6897], ["O", 0.6748, 0.4262, 0.916], ["O", 0.219, 0.5499, 0.6343], ["O", 0.1477, 0.5768, 0.1157], ["O", 0.6472, 0.3452, 0.2917], ["O", 0.5015, 0.3232, 0.7352], ["Nb", 0.4216, 0.9108, 0.8548], ["Y", 0.6876, 0.291, 0.7688], ["Y", 0.7145, 0.3167, 0.1014], ["O", 0.0696, 0.754, 0.9428], ["O", 0.9927, 0.0505, 0.245], ["O", 0.2597, 0.9547, 0.844], ["O", 0.8859, 0.2885, 0.0023], ["O", 0.2855, 0.9276, 0.3714], ["O", 0.8465, 0.0368, 0.0122], ["O", 0.4891, 0.2137, 0.4012], ["O", 0.377, 0.1072, 0.6043], ["O", 0.6056, 0.6285, 0.8617], ["O", 0.4809, 0.4748, 0.33], ["Y", 0.6533, 0.8526, 0.4376], ["Nb", 0.9114, 0.7526, 0.9861], ["Nb", 0.9227, 0.9688, 0.522], ["Y", 0.9577, 0.213, 0.3267], ["O", 0.8211, 0.1474, 0.7911], ["O", 0.7795, 0.4883, 0.1373], ["O", 0.2136, 0.5052, 0.3951], ["O", 0.1952, 0.296, 0.7377], ["O", 0.7623, 0.4216, 0.6565], ["O", 0.2996, 0.6596, 0.858], ["Nb", 0.2062, 0.3479, 0.896], ["Nb", 0.5603, 0.0862, 0.0227], ["O", 0.7573, 0.9106, 0.5914], ["Nb", 0.2873, 0.6777, 0.6939], ["O", 0.4352, 0.5912, 0.6663], ["Y", 0.4452, 0.0393, 0.3229], ["Y", 0.7592, 0.965, 0.7718], ["O", 0.5214, 0.3685, 0.0967], ["O", 0.8834, 0.5933, 0.961], ["O", 0.4096, 0.0587, 0.9664], ["O", 0.3309, 0.435, 0.9169]]}, "run_times": ["r²SCAN and HSE06 on the channel's crystal in our DFT code (8 atoms): 46 s on 16 vCPUs (Intel Xeon).", "melt, quench and vibrations of the glass with PET-MAD, 6 runs (99 atoms): 999 to 1,893 s each on 4 vCPUs (AMD EPYC, Intel Xeon).", "r²SCAN relaxation of the glass in our DFT code, 6 runs (99 atoms): 93 to 601 s each on 16 vCPUs (AMD EPYC, Intel Xeon).", "levels of the glass in our DFT code, once with HSE06 and twice with dielectric-dependent PBE0, 6 runs (99 atoms): 321 to 788 s each on 16 vCPUs (AMD EPYC, Intel Xeon).", "melt and quench of the insulator on the channel with PET-MAD, 10 runs (222 atoms): 497 to 1,052 s each on 16 vCPUs (AMD EPYC, Intel Xeon).", "r²SCAN relaxation of the stack in our DFT code, 10 runs (222 atoms): 207 to 585 s each on 16 vCPUs (AMD EPYC, Intel Xeon)."]}